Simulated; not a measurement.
{"fragment": "H", "formula": "H", "covered_by": "CH*, 4 in the cell, or 4.0 a nm²", "face": "Rh(111)", "about": "Part of a network of reactions for the thermal atomic layer deposition of Rh on itself. The slab was cut from the crystal at rev-vdW-DF2's lattice (a = 3.811 Å), and is 6.6 Å thick, with its lowest 50% of atoms held. In rev-vdW-DF2's tests of this slab with Cl, CO and an adatom, a finer k-mesh than the energies' moved an energy of adsorption by up to 0.01 eV (0.6%), a wider cell (where the site was the same) by 0.04 eV (2.1%), and more held layers by 0.06 eV (3.0%), where the percentages are of those energies' mean size. The clean slab has no moment in rev-vdW-DF2, but r²SCAN+rVV10 has a magnetic state that is 3 meV an atom lower, which isn't used.", "method": "Plane-wave PAW DFT in our DFT code. rev-vdW-DF2 made the structures and vibrations, from starts that learned potentials proposed, and r²SCAN+rVV10, optB88-vdW and RPBE are single points on those structures. optB88-vdW is close kin to rev-vdW-DF2, so their agreement shows little. RPBE has no dispersion, so it binds large fragments too weakly, to the slab and to each other. A star marks what is adsorbed. Energies are electronic, with no zero-point energy unless they say so. PET-MAD ran with D3 dispersion. The slab is Rh64, with its lowest 32 atoms held, in a cell of 1.01 nm² by 22.5 Å, with a dipole correction. Its k-mesh is 2×2 shifted for structures and 3×3 shifted for energies, which are extrapolated from a Gaussian smearing of 0.2 eV. Each energy had a search for lower electronic states. rev-vdW-DF2's also tested for a magnet, and the other methods have spin only where it found one. In a bond or a structure the slab's atoms are marked (s) and the layer's (l), and z is from the slab's highest atom under the layer alone. Atoms count as bonded within 1.22 times the sum of their covalent radii plus 0.1 Å, and hollows of different stacking aren't told apart. Wavenumbers are with the slab held still, so by the reduced mass the stretch of a bond to one of its atoms is too low, by up to about half where that atom is much the lighter. The layer is held still too, so the stretch of a heavy atom's bond to one of its light atoms can be several times too low. The layer's copies are spectators, and whatever the equation names is added to them. Every structure has that same count, which stay whole on the slab but are arranged anew, and its energy is taken against the layer alone, as its own search arranged it, which needn't be the lowest way. What is added can squeeze the spectators into the rest of a small cell, which can cost more than on a wide face at this coverage. Only a metal atom that is added, bare or in a complex, may bond to spectators, and not if one of its ligands is their like. Any other bond to one counts as another species, and so as another step. Whether such a layer would form, or last at a process's temperature, isn't tested here.", "the_layer_alone_in_rev-vdW-DF2": {"copies_by_their_bonds": {"C to 3 Rh": 4}}, "known_errors": ["Against 9 binding energies of H, O and small molecules on Ru, Rh and Ir, derived from measurements, the mean absolute error was 0.33 eV (29% of the mean size) in rev-vdW-DF2, 0.49 (43%) in r²SCAN+rVV10, 0.33 (29%) in optB88-vdW and 0.29 (25%) in RPBE. In rev-vdW-DF2, all of them were too strong. RPBE's error is mostly that of NH₃ and two alkanes, which it binds too weakly or not at all. In rev-vdW-DF2, 7 differences between them of over 0.2 eV (0.61 on average) were 25% off, and 100% had the right sign. So rev-vdW-DF2 missed our pass mark (0.2 eV and 25%, with differences under 50% off and 85% right in sign). Trends between faces are barely tested. No measured case had a halogen, a precursor or a large ligand, or was on Mo or a compound.", "That check is of clean faces. Among spectators only two values were checked, water's binding among O on Ru and CO's barrier to burning among O on Rh (with 0.44 of a layer, against the measured 0.5), and the mean absolute error was 0.18 eV (20% of the mean size) in rev-vdW-DF2, 0.33 (37%) in r²SCAN+rVV10, 0.18 (21%) in optB88-vdW and 0.27 (30%) in RPBE. These are too few for a pass.", "A lower arrangement may exist. A fragment that is no step's reactant has seldom had such a start.", "Of 161 random states and tops on covered faces, a search twice as long from another seed found one lower by over 0.1 eV for 29 (18%), by 1.12 eV at most, and only a higher one for 25. It found one for 1 of the 2 that had none.", "In 14 random cases with no spin in the narrower cells, VASP's r²SCAN+rVV10 gave the saddles' heights over their two ends within 0.008 eV of this program's on average (1.0% of their mean size), and 0.04 eV at worst."], "search": "The learned potential PET-MAD relaxed 56 starts, and then 32 changes to the lowest. Another learned potential relaxed the lowest again. DFT relaxed 5 of the proposed structures.", "reaction": "0.5 H2(g) → H*", "its_energy_eV": {"covered": {"rev-vdW-DF2": -0.48, "r²SCAN+rVV10": -0.59, "optB88-vdW": -0.41, "RPBE": -0.34, "range": "0.25 eV, 55% of their mean size (0.18 eV without RPBE)", "signs": "agree"}, "clean": {"rev-vdW-DF2": -0.52, "r²SCAN+rVV10": -0.64, "optB88-vdW": -0.46, "RPBE": -0.37}}, "rise_from_the_clean_face_eV": {"rev-vdW-DF2": 0.04, "r²SCAN+rVV10": 0.05, "optB88-vdW": 0.05, "RPBE": 0.04, "range": "0.01 eV, of values near zero (0.01 eV without RPBE)", "signs": "agree"}, "in_rev-vdW-DF2": {"bonded": "H to 3 Rh", "bonded_on_the_clean_face": "H to 3 Rh", "bonds_to_the_slab_Å": {"H1–Rh(s)": [1.84, 1.85, 1.89]}, "bader_charge_e": -0.15, "work_function_eV": {"the_layer_alone": 4.77, "with_it": 4.77}, "wavenumbers_cm-1": "620 727 1154", "to_the_nearest_spectators_Å": ["H1–C(l) 3.14", "H1–C(l) 3.15", "H1–C(l) 4.13"], "structure_Å": "H1 0.00 0.00 1.02; Rh(s) 0.01 -1.55 -0.07; Rh(s) -1.34 0.76 0.03; Rh(s) 1.35 0.76 0.02; C(l) -2.72 1.56 1.20; C(l) 2.73 1.56 1.19; C(l) -2.69 -3.14 1.17"}, "run_times": ["a search for a fragment's layers with the learned potential PET-MAD (104 atoms): 814 s on 16 vCPUs (AMD EPYC).", "anneals by molecular dynamics, and relaxations with a learned potential, and not DFT (72 atoms): 100 s on one shared H100.", "relaxations with a learned potential, and not DFT, 2 runs (72 to 73 atoms): 1 s each on one shared H100.", "rev-vdW-DF2 relaxation of a slab in our DFT code, 9 runs (72 to 73 atoms): 33 to 102 s each on 16 vCPUs (AMD EPYC, Intel Xeon).", "rev-vdW-DF2 single point on a slab in our DFT code, with a search for lower electronic states, 3 runs (72 to 73 atoms): 57 to 278 s each on 16 vCPUs (AMD EPYC, Intel Xeon).", "a search for a fragment's poses with the learned potential PET-MAD (65 atoms): 43 s on 16 vCPUs (AMD EPYC).", "a search for a fragment's poses among spectators with the learned potential PET-MAD (73 atoms): 94 s on 16 vCPUs (AMD EPYC).", "r²SCAN+rVV10 single point on a slab in our DFT code, with a search for lower electronic states, 2 runs (72 to 73 atoms): 156 to 175 s each on 16 vCPUs (AMD EPYC).", "optB88-vdW single point on a slab in our DFT code, with a search for lower electronic states, 2 runs (72 to 73 atoms): 43 to 65 s each on 16 vCPUs (AMD EPYC).", "RPBE single point on a slab in our DFT code, with a search for lower electronic states, 2 runs (72 to 73 atoms): 34 to 35 s each on 16 vCPUs (AMD EPYC).", "rev-vdW-DF2 force constants of an adsorbate by finite differences in our DFT code (73 atoms): 79 s on 16 vCPUs (AMD EPYC)."]}